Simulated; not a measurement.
{"material": "amorphous Si₇₉N₁₁C₁₀ at 2.364 g/cm³", "nominal_atomic_percent": {"C": 10.0, "N": 11.0, "Si": 79.0}, "how_its_cells_were_made": "Learned potentials (NEPs) cooled 6 melts of about 100 atoms (starting temperature 3100 to 3500 K) at 6.7 to 120 K/ps, at the stated density. Of several coolings of each, the amorphous one of lowest energy was annealed by the learned potential PET-MAD. The amorphous ones were 1 from NEP89 and 5 from the NEP fitted to PBEsol. VASP, in r²SCAN+rVV10 without spin, then relaxed each glass's atoms at 0 K. Springs hindered gas molecules from forming while it was hot. The density is an input. So fast a quench leaves far more dangling bonds than a real film has, and the composition may really crystallise or unmix.", "cell": "Number 5 of 6. One cell's values scatter about the glass's.", "atoms_in_the_cell": {"C": 10, "N": 10, "Si": 77}, "structure": {"method": "A learned potential's quench, last relaxed in r²SCAN+rVV10 by our DFT code.", "cubic_cell_side_angstrom": 11.939, "positions_angstrom": {"C": [[4.11, 5.87, 2.9], [2.16, 7.44, 9.0], [6.05, 9.8, 9.66], [3.94, 3.39, 3.91], [4.69, 7.84, 7.47], [1.77, 4.4, 1.53], [6.77, 4.54, 9.84], [2.47, 10.16, 7.07], [4.02, 4.94, 8.85], [1.73, 7.44, 6.05]], "N": [[5.85, 3.73, 1.67], [1.42, 4.98, 4.51], [7.32, 7.21, 8.83], [2.66, 7.39, 0.05], [3.78, 5.43, 5.9], [6.36, 5.35, 6.97], [1.45, 4.81, 7.51], [4.29, 5.17, 11.9], [1.63, 5.17, 10.6], [4.94, 7.18, 10.26]], "Si": [[8.2, 4.44, 11.1], [3.42, 10.14, 5.39], [10.88, 6.34, 0.88], [7.43, 0.39, 3.28], [0.34, 11.08, 11.33], [5.23, 0.38, 2.26], [2.57, 5.58, 0.11], [9.29, 10.11, 5.89], [8.13, 3.34, 4.73], [8.74, 6.56, 11.89], [7.95, 10.04, 9.97], [9.5, 10.64, 8.23], [6.47, 8.75, 2.83], [7.25, 3.06, 0.86], [10.75, 2.05, 1.89], [10.53, 7.13, 4.24], [11.37, 1.96, 6.11], [2.25, 5.51, 8.97], [8.12, 6.85, 4.18], [3.09, 1.86, 7.26], [4.13, 3.0, 9.0], [2.29, 8.35, 4.43], [7.43, 5.52, 8.33], [0.56, 10.24, 6.95], [1.57, 0.51, 9.89], [0.52, 9.41, 3.16], [7.25, 1.11, 7.68], [11.38, 10.79, 4.84], [5.65, 11.02, 8.19], [2.59, 4.64, 3.22], [4.08, 7.76, 3.01], [6.69, 1.55, 5.4], [11.6, 5.0, 4.14], [4.67, 0.25, 11.83], [11.78, 8.03, 6.19], [3.32, 7.91, 10.43], [11.89, 5.82, 10.77], [9.69, 5.03, 7.81], [0.32, 7.72, 9.43], [1.62, 10.5, 1.36], [3.12, 1.9, 10.95], [5.42, 9.29, 6.39], [8.46, 11.56, 11.74], [1.83, 0.68, 2.56], [11.59, 9.98, 9.26], [10.6, 8.34, 2.23], [6.75, 1.27, 11.33], [4.59, 9.93, 11.02], [2.78, 8.27, 7.45], [3.63, 0.08, 3.97], [4.23, 2.0, 5.16], [3.39, 8.75, 0.98], [5.79, 8.04, 9.02], [10.18, 3.9, 5.75], [11.75, 4.3, 1.87], [9.83, 0.99, 7.79], [6.41, 2.65, 9.37], [10.48, 7.21, 8.03], [5.24, 5.33, 1.47], [10.34, 4.13, 9.91], [2.55, 2.63, 1.16], [11.75, 1.02, 3.84], [4.61, 2.67, 2.29], [8.14, 10.39, 1.97], [6.85, 5.22, 5.27], [2.04, 5.6, 6.01], [4.73, 5.88, 7.27], [1.03, 3.03, 7.59], [8.56, 2.37, 2.61], [8.71, 7.81, 9.73], [10.6, 0.76, 11.72], [7.22, 6.76, 1.81], [11.38, 1.97, 9.43], [4.71, 5.0, 4.47], [3.15, 11.59, 8.16], [7.39, 8.98, 5.08], [5.06, 5.44, 10.33]]}}, "density": {"method": "It's an input.", "g_per_cm3": 2.36}, "pressure": {"method": "The static pressure at that density, in r²SCAN+rVV10 by our DFT code.", "known_error": "It was within 1.5 GPa of VASP's in 19 films. It depends on the quench, and isn't a prediction of a deposited film's stress.", "gpa": -5.4}, "thermal_conductivity": {"method": "Calculated by the harmonic theory of Allen and Feldman, in r²SCAN+rVV10 without spin, by our plane-wave PAW DFT code. That relaxed the cell's atoms again at its volume, to 0.003 eV/Å, and found its force constants by perturbation theory, at 500 eV and the k-point (¼, ¼, ¼). They were interpolated to 4×4×4 wavevectors. The long-ranged forces of the Born charges are left out in this cell, where the filled and empty levels at that k-point, which may be a defect's, lie within 0.5 eV, and the levels there are smeared by 0.05 eV. A mode's diffusivity sums its couplings to the others by the heat flux, and we gave that sum's delta function a Gaussian's standard deviation of 1.2 meV, which is four spacings of the lower half of the modes. The modes have Bose–Einstein statistics, and the structure is frozen at every temperature. Anharmonicity, the long free paths of sound waves, any electrons' heat and a film's interfaces are left out.", "known_error": "It failed its check, and can read far too low. For 17 films of silicon nitride, silicon and carbon at room temperature, it gave a median 0.7 of the measured value, and 0.4 to 1.0 for eight in ten. It told them apart no better than one constant does. Hydrogenated silicon came out at a third of the measured value, and a bulk diamond-like carbon at under a tenth. Three carbon films read 0.8 to 1.5 at room temperature, and 0.4 to 0.9 at 100 K.", "cautions": ["Some of these results are doubtful; see the notes after them."], "at_300_k_w_per_m_k": 0.761, "along_x_y_and_z_at_300_k_w_per_m_k": [0.752, 0.668, 0.863], "by_temperature_w_per_m_k": {"100 K": 0.422, "150 K": 0.579, "200 K": 0.67, "250 K": 0.726, "300 K": 0.761, "400 K": 0.801, "500 K": 0.821, "600 K": 0.832}, "notes_on_the_results": {"cautions": ["In this cell, halving or doubling the Gaussian changes the value at 100 K by 15%."]}}, "run_times": ["r²SCAN+rVV10 relaxation, perturbation theory and Allen–Feldman sums in our DFT code (97 atoms): 631 s on 16 vCPUs (AMD EPYC)."]}